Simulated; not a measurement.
{"material": "amorphous Nd₀.₇Al₀.₃O₁.₀₉N₀.₂₇ on InGaSb₂", "family": "amorphous insulators on silicon, germanium and other cubic channels", "design": {"channel": "InGaSb2", "host": "Nd", "guest": "Al", "share": 0.3, "nitrogen": 0.2}, "what": "one cell of amorphous Nd₀.₇Al₀.₃O₁.₀₉N₀.₂₇", "formula": "Al13Nd31N12O48", "method": "Quenched from the melt with the learned potential PET-MAD, which also gave the vibrations, and relaxed with its cell in r²SCAN (our DFT code). The gap with vibrations is from one snapshot, so its difference from the gap at rest is noisy. A gap is at Γ. It passes over one filled level for every 20 anions, and up to as many empty ones that are spread over fewer than ten atoms. The optical permittivity is from r²SCAN in VASP.", "check_against_measurements": {"summary": "This method failed its check, against internal photoemission from one group on 12 channels and photoemission from seven groups on silicon. Between channels, a change in the insulator's conduction edge over the channel's valence edge was 0.68 eV off (root mean square), where 0.5 was allowed and predicting no change gives 0.70. A change of insulator was 0.69 eV off for electrons, against 0.64, and 0.87 for holes, against 0.92. Without silica, both were about twice as far off as predicting no change. Against internal photoemission, the conduction edges of insulators other than silica lay 0.5 eV too low on silicon, on average, and 0.5 eV too high on germanium. Barriers for holes were 0.7 eV too high on average, and Al₂O₃'s and HfO₂'s on silicon 0.9 to 2.3 eV too high. Nine of the alloy channels weren't compared, SiGe among them. The channel's gap, which the barrier for electrons subtracts, is unchecked, as are the density, the permittivity and the bonds.", "properties": {}}, "known_limit": "Where our DFT code holds a lanthanide's 4f shell in the core, it uses pslibrary's PAW files with an added f projector. That projector was set by agreement with VASP, so a repeat in VASP isn't wholly independent.", "caveats": ["The learned potential treated Nd as La. DFT has Nd with its 4f shell in the core, so the edges leave out any 4f levels.", "By our own rule, a cell is partly crystallised if its cations' strongest Bragg peak is over half a perfect crystal's. Glassy ones have 0.15 to 0.4 of it, and some lie between.", "The hybrid's gaps of these glasses can miss those of real films by about 2 eV either way. Silica's is 9.9 eV against a measured 8.9 (Afanas'ev and Stesmans, 2000)."], "quench_ps": 13.8, "partly_crystallised": false, "density_g_cm3": 5.91, "optical_permittivity_zz": 4.297, "gap_ev": {"r2scan": 3.279, "hse06": 4.022, "dielectric_dependent_pbe0": 4.614, "dielectric_dependent_pbe0_with_vibrations": 4.534}, "cations": {"Al": {"anions_around": 4.077, "median_bond_angstrom": 1.809}, "Nd": {"anions_around": 6.29, "median_bond_angstrom": 2.447}}, "largest_force_left_ev_angstrom": 0.02, "structure_from_learned_potential": {"lattice_angstrom": [[11.896, 0.0, 0.0], [0.0, 11.896, 0.0], [0.0, 0.0, 11.896]], "sites_fractional": [["O", 0.5439, 0.6398, 0.3051], ["O", 0.665, 0.4282, 0.3327], ["O", 0.192, 0.8305, 0.5947], ["Nd", 0.3614, 0.534, 0.3349], ["O", 0.4493, 0.7734, 0.5327], ["O", 0.7295, 0.6247, 0.5568], ["Nd", 0.5246, 0.7397, 0.1138], ["Nd", 0.9799, 0.5118, 0.8949], ["Nd", 0.2342, 0.9904, 0.9634], ["O", 0.407, 0.0494, 0.5686], ["Nd", 0.4732, 0.0605, 0.2571], ["O", 0.4243, 0.4313, 0.857], ["N", 0.4376, 0.347, 0.3363], ["Nd", 0.8951, 0.5123, 0.6009], ["Nd", 0.8483, 0.7208, 0.081], ["O", 0.3739, 0.2799, 0.672], ["Al", 0.2949, 0.793, 0.2127], ["Nd", 0.4714, 0.789, 0.7408], ["O", 0.5662, 0.0273, 0.0732], ["O", 0.0782, 0.8879, 0.9072], ["Al", 0.6342, 0.1573, 0.0482], ["Al", 0.0223, 0.269, 0.6014], ["Nd", 0.6245, 0.7665, 0.4462], ["O", 0.2409, 0.7322, 0.3382], ["N", 0.0765, 0.9812, 0.397], ["N", 0.5954, 0.9707, 0.3723], ["Nd", 0.1009, 0.0119, 0.6118], ["O", 0.3218, 0.8795, 0.8345], ["O", 0.5398, 0.4641, 0.5388], ["N", 0.1346, 0.2064, 0.5065], ["Al", 0.863, 0.0599, 0.6986], ["O", 0.7386, 0.1397, 0.6887], ["O", 0.9753, 0.1627, 0.6981], ["O", 0.7656, 0.1248, 0.99], ["Nd", 0.1107, 0.2406, 0.8477], ["O", 0.6125, 0.2366, 0.472], ["Al", 0.1435, 0.1177, 0.373], ["N", 0.016, 0.5613, 0.3489], ["O", 0.6318, 0.5513, 0.1166], ["Al", 0.5607, 0.3684, 0.4277], ["N", 0.895, 0.977, 0.573], ["O", 0.1217, 0.6343, 0.9573], ["O", 0.5453, 0.5995, 0.7198], ["Nd", 0.1557, 0.7535, 0.7937], ["Nd", 0.5606, 0.3671, 0.1621], ["Al", 0.9027, 0.5126, 0.2492], ["Al", 0.6669, 0.5659, 0.2665], ["O", 0.8929, 0.9232, 0.0626], ["O", 0.2468, 0.4989, 0.4894], ["O", 0.9938, 0.7609, 0.2237], ["Nd", 0.0879, 0.3783, 0.3704], ["O", 0.8975, 0.3632, 0.2561], ["Nd", 0.6431, 0.5565, 0.8882], ["Nd", 0.1268, 0.6671, 0.4948], ["N", 0.046, 0.1058, 0.9975], ["N", 0.5828, 0.2781, 0.9679], ["O", 0.6647, 0.8527, 0.6175], ["Nd", 0.7898, 0.2538, 0.3842], ["O", 0.8713, 0.0851, 0.3248], ["O", 0.9098, 0.324, 0.9278], ["O", 0.689, 0.8244, 0.1152], ["O", 0.2936, 0.0885, 0.3506], ["Nd", 0.7353, 0.9779, 0.2261], ["Al", 0.6413, 0.5305, 0.6295], ["O", 0.1544, 0.3961, 0.9755], ["O", 0.2105, 0.4522, 0.2306], ["O", 0.8178, 0.6306, 0.9118], ["Nd", 0.2328, 0.284, 0.1177], ["O", 0.949, 0.5397, 0.1074], ["Al", 0.9616, 0.9776, 0.9363], ["Nd", 0.3785, 0.4797, 0.6728], ["O", 0.0445, 0.3803, 0.6996], ["Nd", 0.8459, 0.7984, 0.6586], ["O", 0.1028, 0.2013, 0.2545], ["O", 0.8454, 0.8623, 0.352], ["O", 0.9408, 0.721, 0.4967], ["Nd", 0.3287, 0.8959, 0.4592], ["Nd", 0.683, 0.9383, 0.9131], ["O", 0.3919, 0.3922, 0.0723], ["N", 0.8624, 0.9582, 0.8163], ["Nd", 0.6139, 0.0414, 0.5699], ["O", 0.2002, 0.0841, 0.7669], ["Nd", 0.1188, 0.6206, 0.169], ["O", 0.2053, 0.8729, 0.1312], ["O", 0.6621, 0.1926, 0.1947], ["O", 0.0012, 0.6392, 0.7137], ["O", 0.4146, 0.8702, 0.242], ["O", 0.3081, 0.6293, 0.7831], ["Nd", 0.3456, 0.2298, 0.493], ["Al", 0.9209, 0.9748, 0.4233], ["Nd", 0.7463, 0.2764, 0.8222], ["Al", 0.4316, 0.3099, 0.9456], ["O", 0.9247, 0.3315, 0.5065], ["Al", 0.9089, 0.7185, 0.3483], ["Nd", 0.3939, 0.1064, 0.7681], ["O", 0.3317, 0.6672, 0.1367], ["N", 0.7393, 0.4542, 0.7255], ["O", 0.5682, 0.7435, 0.9168], ["Nd", 0.0425, 0.9484, 0.1961], ["Nd", 0.2975, 0.5416, 0.9633], ["O", 0.5505, 0.9828, 0.7801], ["Nd", 0.9131, 0.2232, 0.0881], ["N", 0.3251, 0.1939, 0.9516], ["N", 0.8008, 0.6292, 0.278]]}, "structure_after_r2scan": {"lattice_angstrom": [[12.616, -0.377, 0.127], [-0.377, 11.53, 0.274], [0.127, 0.274, 11.143]], "sites_fractional": [["O", 0.5636, 0.6529, 0.3044], ["O", 0.6623, 0.4262, 0.336], ["O", 0.1684, 0.8177, 0.5912], ["Nd", 0.3527, 0.5318, 0.322], ["O", 0.4415, 0.7533, 0.5518], ["O", 0.7338, 0.6245, 0.5563], ["Nd", 0.5314, 0.7875, 0.1372], ["Nd", 0.0175, 0.481, 0.8935], ["Nd", 0.2366, 0.9841, 0.9512], ["O", 0.3904, 0.0617, 0.5156], ["Nd", 0.4976, 0.0663, 0.3206], ["O", 0.4223, 0.4221, 0.8564], ["N", 0.4413, 0.3546, 0.3557], ["Nd", 0.8882, 0.5136, 0.6082], ["Nd", 0.8685, 0.7506, 0.0621], ["O", 0.3277, 0.2838, 0.6706], ["Al", 0.3033, 0.796, 0.2229], ["Nd", 0.4726, 0.7885, 0.7586], ["O", 0.5545, 0.9984, 0.1161], ["O", 0.077, 0.8611, 0.9264], ["Al", 0.6157, 0.1353, 0.0659], ["Al", 0.0117, 0.2788, 0.5926], ["Nd", 0.6124, 0.756, 0.4756], ["O", 0.2335, 0.7241, 0.3468], ["N", 0.0524, 0.9951, 0.3962], ["N", 0.6186, 0.9499, 0.3941], ["Nd", 0.0758, 0.9958, 0.6059], ["O", 0.3252, 0.8895, 0.8077], ["O", 0.5546, 0.4454, 0.5674], ["N", 0.1151, 0.2318, 0.4873], ["Al", 0.8744, 0.0696, 0.7096], ["O", 0.7536, 0.1301, 0.7384], ["O", 0.9923, 0.1603, 0.6983], ["O", 0.7439, 0.1012, 0.0168], ["Nd", 0.1641, 0.2399, 0.7984], ["O", 0.6156, 0.2212, 0.4788], ["Al", 0.1169, 0.137, 0.3586], ["N", 0.0063, 0.5652, 0.3389], ["O", 0.6297, 0.5388, 0.1096], ["Al", 0.5626, 0.359, 0.4442], ["N", 0.862, 0.9956, 0.5679], ["O", 0.1523, 0.6156, 0.9614], ["O", 0.5559, 0.6061, 0.7264], ["Nd", 0.169, 0.7432, 0.7973], ["Nd", 0.5497, 0.3602, 0.1676], ["Al", 0.901, 0.5225, 0.2235], ["Al", 0.6724, 0.5708, 0.2592], ["O", 0.9151, 0.9585, 0.0767], ["O", 0.2599, 0.5042, 0.4955], ["O", 0.9978, 0.7712, 0.2196], ["Nd", 0.0624, 0.3796, 0.3355], ["O", 0.8918, 0.3679, 0.2312], ["Nd", 0.6511, 0.592, 0.9033], ["Nd", 0.1166, 0.6429, 0.5011], ["N", 0.082, 0.1039, 0.9843], ["N", 0.5697, 0.2581, 0.9771], ["O", 0.669, 0.8426, 0.6657], ["Nd", 0.7795, 0.2635, 0.3697], ["O", 0.8601, 0.1015, 0.3067], ["O", 0.8959, 0.3226, 0.9439], ["O", 0.7086, 0.8288, 0.0901], ["O", 0.249, 0.1369, 0.2986], ["Nd", 0.7378, 0.9739, 0.2205], ["Al", 0.6492, 0.5274, 0.6476], ["O", 0.1693, 0.3788, 0.9473], ["O", 0.2067, 0.4593, 0.2136], ["O", 0.7835, 0.7283, 0.8756], ["Nd", 0.224, 0.2489, 0.104], ["O", 0.9561, 0.567, 0.0773], ["Al", 0.9902, 0.9773, 0.9322], ["Nd", 0.3916, 0.4905, 0.6674], ["O", 0.043, 0.3898, 0.6924], ["Nd", 0.8419, 0.7927, 0.6721], ["O", 0.0638, 0.2068, 0.2261], ["O", 0.8466, 0.8613, 0.3466], ["O", 0.94, 0.7111, 0.5061], ["Nd", 0.3241, 0.8708, 0.4838], ["Nd", 0.7004, 0.9273, 0.8906], ["O", 0.3854, 0.3625, 0.0819], ["N", 0.8921, 0.9503, 0.8172], ["Nd", 0.6559, 0.0357, 0.5875], ["O", 0.2036, 0.0593, 0.7321], ["Nd", 0.1206, 0.6442, 0.1611], ["O", 0.2151, 0.8628, 0.1315], ["O", 0.6396, 0.1871, 0.2159], ["O", 0.0151, 0.6255, 0.7271], ["O", 0.4016, 0.8833, 0.2837], ["O", 0.3216, 0.6328, 0.7864], ["Nd", 0.3101, 0.244, 0.4734], ["Al", 0.9039, 0.988, 0.4127], ["Nd", 0.7376, 0.2831, 0.8555], ["Al", 0.4308, 0.2919, 0.9446], ["O", 0.9079, 0.3351, 0.5058], ["Al", 0.9072, 0.7182, 0.3479], ["Nd", 0.3906, 0.0932, 0.734], ["O", 0.3528, 0.6779, 0.1449], ["N", 0.7451, 0.4661, 0.7515], ["O", 0.5518, 0.7562, 0.9373], ["Nd", 0.0658, 0.9516, 0.1945], ["Nd", 0.3107, 0.5279, 0.9756], ["O", 0.5446, 0.995, 0.76], ["Nd", 0.9253, 0.1865, 0.0861], ["N", 0.3278, 0.1712, 0.9311], ["N", 0.8068, 0.6324, 0.2557]]}, "run_times": ["r²SCAN and HSE06 on the channel's crystal in our DFT code (8 atoms): 296 s on 16 vCPUs (Intel Xeon).", "melt, quench and vibrations of the glass with PET-MAD, 6 runs (104 atoms): 889 to 1,628 s each on 4 vCPUs (Intel Xeon).", "r²SCAN relaxation of the glass in our DFT code, 6 runs (104 atoms): 188 to 490 s each on 16 vCPUs (AMD EPYC).", "levels of the glass in our DFT code, once with HSE06 and twice with dielectric-dependent PBE0, 6 runs (104 atoms): 251 to 477 s each on 16 vCPUs (AMD EPYC).", "melt and quench of the insulator on the channel with PET-MAD, 10 runs (264 atoms): 1,283 to 1,765 s each on 16 vCPUs (AMD EPYC).", "r²SCAN relaxation of the stack in our DFT code, 10 runs (264 atoms): 580 to 1,126 s each on 16 vCPUs (AMD EPYC, Intel Xeon)."]}